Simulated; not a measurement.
{"formula": "K2LuIO6", "space_group": "Fm-3m", "property": "electric field gradients and quadrupole couplings", "method": {"name": "r²SCAN", "program": "dft", "known_error": "In our tests on 74 crystals, 83 quadrupole couplings of various elements lay typically 10% from the measured ones, and within 25% four times in five, though small ones can be far off."}, "notes": ["The gradients are for atoms at rest. Vzz is the tensor's principal value of largest size. A coupling is the size of eQVzz/h, for the isotope's tabulated quadrupole moment Q (Stone, IAEA, INDC(NDS)-0833, 2021).", "Spin–orbit coupling is left out, which can move the gradients at and beside Lu and I. In our tests it moved some heavy elements' by next to nothing, and Bi's in Bi₂Se₃ by over half.", "The remaining notes are on the crystal's structure and ground state.", "The gap in r²SCAN is typically 20 to 30% too narrow, by our tests."], "structure": {"cell": {"a": 8.143}, "sites": [["K", "8c", 0.25, 0.25, 0.25], ["Lu", "4a", 0, 0, 0], ["I", "4b", 0.5, 0.5, 0.5], ["O", "24e", 0.2693, 0, 0]], "relaxed_in": "r²SCAN", "starting_structure": "a guess, made by putting other elements into another crystal's structure, and relaxing or resizing it with learned potentials"}, "values": {"sites": {"K": {"Vzz_1e21_V_per_m2": 0.0}, "Lu": {"Vzz_1e21_V_per_m2": 0.0}, "I": {"Vzz_1e21_V_per_m2": 0.0}, "O": {"Vzz_1e21_V_per_m2": 14.9, "asymmetry": 0.0, "Vzz_axis": "along ⟨100⟩ (towards a neighbouring I)", "isotope": "17O", "quadrupole_coupling_size_MHz": 9.2, "highest_NQR_line_MHz": 2.76}}}, "ground_state": {"method": "r²SCAN", "program": "dft", "energy_above_hull_meV_per_atom": 0, "magnetic_order": "none"}, "notes_on_the_results": {"notes": ["Among the atoms of O, Vzz lies along 3 different directions.", "By Löwdin's projections, O's p orbital along the axis of Vzz holds 1.44 electrons, and the two across it 1.84 each on average. These counts move charge from anions to cations, so they compare only between sites with like neighbours, and to about 0.03 electron. In our tests such counts followed large changes of a gradient, but not always those of about 10%."]}, "run_times": {"this_property": ["r²SCAN single point with electric field gradients (10 atoms, 7×7×7 k-mesh): 7 s on 4 vCPUs (Intel Xeon).", "r²SCAN single point (10 atoms, 7×7×7 k-mesh): 7 s on 4 vCPUs (Intel Xeon).", "Together these used 56 vCPU-seconds."]}}